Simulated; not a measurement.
{"formula": "Cs3RbAu2P2", "space_group": "Pm", "property": "Bader charges", "method": {"name": "r²SCAN+rVV10, with Bader's analysis of the density", "program": "our DFT code", "known_error": "In our tests on over 100 crystals, our DFT code's and VASP's mean charges of an element differed by 0.01 e in the median, and by about 0.3 e at most, in perchlorates, where our DFT code's match a calculation with all the electrons."}, "notes": ["A Bader charge is not an oxidation state: in a salt it's usually smaller, and in an alloy it also counts how the atoms share the space.", "Our own script averages the atoms' charges, and gives any maximum of the density on a bond between two like atoms of a non-metal or metalloid to those atoms.", "The values leave out spin–orbit coupling."], "caution": "The crystal's structure or ground state is in some doubt; see the notes after the results.", "structure": {"cell": {"a": 6.683, "b": 6.459, "c": 6.463, "beta": 109.11}, "sites": [["Cs", "1a", 0, 0, 0], ["Cs", "1a", 0.3375, 0, 0.6488], ["Cs", "1b", 0.6483, 0.5, 0.9298], ["Rb", "1b", 0.3167, 0.5, 0.2767], ["Au", "2c", 0.82, 0.2495, 0.4641], ["P", "1a", 0.5819, 0, 0.2368], ["P", "1b", 0.0652, 0.5, 0.6798]], "relaxed_in": "r²SCAN+rVV10", "starting_structure": "a calculated one from the Open Quantum Materials Database"}, "values": {"mean_charges_e": {"Cs": 0.71, "Rb": 0.75, "Au": -0.5, "P": -0.94}, "mean_basin_volumes_Å3": {"Cs": 36.0, "Rb": 28.7, "Au": 30.6, "P": 32.9}}, "ground_state": {"method": "r²SCAN+rVV10", "program": "our DFT code", "energy_above_hull_meV_per_atom": 5, "magnetic_order": "none"}, "notes_on_the_results": {"notes": ["The remaining notes are on the crystal's structure and ground state.", "At its size, the gap in r²SCAN+rVV10 is typically 20 to 40% too narrow, by our tests, and can be under half the real one."]}, "run_times": {"this_property": ["Our DFT code, r²SCAN+rVV10 single point with Bader charges (8 atoms, 150 k-points): 38 s on 4 vCPUs (Intel Xeon)."]}}